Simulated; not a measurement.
{"formula": "Sr2CaWO6", "space_group": "P2_1/c", "property": "point defect", "of": {"defect": "La on Ca's site"}, "method": {"name": "r²SCAN supercell at one k-point, searched from several starting structures in PBEsol, relaxed in VASP, given its energies by single points in our DFT code, corrected for its size, and set against HSE06's band edges", "program": "VASP 6.6.1 for the supercells' structures, with our DFT code for their energies, our DFT code for the band edges and the permittivity, and pydefect 0.10.1 for the correction", "known_error": "Twenty donors' levels were 0.15 eV from measured ones on average, but the seven deeper than 0.1 eV were 0.4 off and the worst 1.4; formation energies were 0.5 eV off for Schottky and Frenkel pairs, nearly all in halides, and a like calculation of neutral oxygen vacancies was 0.8 eV off. All those tests but the oxygen vacancies' had VASP's energies for the supercells, and not our DFT code's. The cells weren't relaxed again in our DFT code, which would usually change the energies only slightly. A capture's relaxation and emission peak are more sensitive to that."}, "notes": ["Charges from +2 to −1 were calculated, in a supercell of 80 atoms whose images lie 11.5 Å apart. There, at one mean-value k-point, away from Γ, VASP relaxed twelve defect structures with PBEsol, and then, with r²SCAN, the best at each charge that the defect held. A relaxation stops, often at its first step in the second functional, once it is predicted to gain under 4 meV more in the first or 8 meV in the second, and that gain is counted. One that runs out of steps may have up to 50 meV left. The size correction (after Kumagai and Oba) uses a static permittivity of 19 to 21 by axis.", "The remaining notes are on the crystal's structure and ground state.", "In a wide-gap oxide of Ti, V, Nb, Ta, Mo or W, the gap in r²SCAN is typically 0 to 15% below the measured edge of absorption, by our tests."], "caution": "Some of these results are doubtful; see the notes after them.", "values": {"host_band_gap_eV": 4.63, "stable_charges": [1, 0], "further_charges_may_be_stable": true, "transition_levels": [{"charges": "+1/0", "above_valence_band_eV": 4.07, "below_conduction_band_eV": 0.56, "kind": "electron localised at the defect"}], "formation_energy_with_fermi_level_at_valence_band_top_eV": {"+2": -3.01, "+1": -3.16, "0": 0.91}, "formation_energy_with_fermi_level_in_mid_gap_eV": -0.85, "growth_for_these_energies": {"favours_the_defect": "most", "chemical_potentials_from_elements_at_0_K_eV": {"La": -3.44, "Ca": -2.95}, "in_equilibrium_with": ["elemental W", "solid Sr₃WO₆ from the Materials Project", "solid La₂O₃ from the Materials Project", "solid SrLa₂WO₇ from the Materials Project"]}, "unpaired_electrons": {"+1": 0, "0": 1}, "capture_of_a_carrier": {"charge_before": 0, "captures": "hole", "zero_phonon_line_eV": 4.07, "relaxation_energy_eV": 0.82, "mean_phonon_energy_meV": 82, "huang_rhys_factor": 10.0, "classical_barrier_to_nonradiative_capture_eV": 3.21, "emission_peak_if_radiative_eV": 3.25, "emission_width_at_300_K_eV": 0.64}}, "structure": {"cell": {"a": 5.759, "b": 5.876, "c": 10.026, "beta": 125.22}, "sites": [["Sr", "4e", 0.2391, 0.0426, 0.7485], ["Ca", "2a", 0, 0, 0], ["W", "2d", 0.5, 0, 0.5], ["O", "4e", 0.1918, 0.1874, 0.4602], ["O", "4e", 0.2691, 0.7325, 0.4524], ["O", "4e", 0.3557, 0.0271, 0.2733]], "relaxed_in": "r²SCAN", "starting_structure": "a measured one from the Crystallography Open Database"}, "ground_state": {"method": "r²SCAN", "program": "our DFT code", "energy_above_hull_meV_per_atom": 0, "magnetic_order": "none"}, "notes_on_the_results": {"notes": ["Aligned by the mean electrostatic potential, HSE06's valence-band top lies 0.75 eV below r²SCAN's, and its conduction-band bottom 0.39 eV above r²SCAN's, whose gap is 3.49 eV with the supercell's settings. These values leave out spin–orbit coupling, which narrows the ground state's gap by 0.04 eV. Unless it is said below, a deep level stays put while those edges move, so its depth changes by that edge's shift.", "The formation energies and levels are from single points in our DFT code with r²SCAN, at the same k-point, on the structures that VASP relaxed: the perfect cell's and the defect's at charges of +2, +1 and 0, and also as the trapped electron distorts it. The elements' energies are our DFT code's too, as the chemical potentials are. The structures, the spins, the orbitals that decide which states count and the relaxation that follows a capture are VASP's. So are r²SCAN's own gap and band edges above, and the energy by which the perfect crystal traps a carrier, which therefore compares only roughly with the energies here.", "At the level (+1/0) the electron is localised on a single W (one with 6 O neighbours). Its energy is taken from the orbital that it fills, in the distorted cell with that orbital empty, since r²SCAN would spread it out, and moves with the conduction-band bottom from r²SCAN to HSE06. It isn't known whether the defect can turn negative, since no starting structure put a second electron into the first one's distortion.", "At a charge of +1, it has 6 O at 2.34 Å, where Ca had 6 O at 2.30 Å. At a charge of 0 the defect has the localised electron. 70% of its orbital is on one W. The W's 6 bonds to O, of 1.91 to 1.96 Å, lengthen by between 0.00 and 0.07 Å.", "At a charge of 0 the defect can capture a hole from the valence-band top, which frees 4.07 eV. The atoms then move, by 2.0 amu^½ Å in mass-weighted distance, and give 0.82 eV to phonons, so the emission peaks at 3.25 eV. Of that relaxation, 0.32 eV is the correction for the cell's size, mostly for the ions' polarisation beyond it. The motion and its forces are only those within the cell. By the forces that set off that motion, the phonons' mean energy is 82 meV, and so the Huang–Rhys factor is 10. That makes the band 0.61 eV wide at half its height in the cold, and 0.64 eV at 300 K. The two states' parabolas cross 3.2 eV up, which is the classical barrier to capture without light. Any error in HSE06's gap passes into these energies. Stiff modes rule the phonons' mean energy, so the Huang–Rhys factor is a lower bound. The hole is taken from its band's edge, though by this method it first traps itself in this crystal, by 0.88 eV, which would lower the zero-phonon line by as much. In our tests in GaN, this method's emission peaks were 0.15 to 0.9 eV too low.", "Where La has a partly filled d or f shell, its levels are less sure, since r²SCAN misplaces such a shell. At a charge of −1 the extra electrons spread widely from each of the search's usual starting structures that settled in PBEsol, whose conduction band lies too low. So four distorted starting structures were relaxed again at a k-point where that band lies 0.11 eV higher. None gave a settled structure with those electrons localised in the gap. A DX centre isn't ruled out.", "By this method an electron also traps itself in the perfect crystal, by 0.39 eV, so no more than the rest of its depth binds it to the defect.", "O₂ is taken as no richer than at 1000 K and 1 bar, and all else is at 0 K. With the Fermi level less than 3.16 eV above the valence-band top its energy is below zero, so it would form until it had pushed the Fermi level back.", "At a charge of +2, where it isn't stable, the last carriers may be the band's own, which only so small a cell holds near the defect. Only the nearest neighbours are listed, so longer bonds may be left out. In such a compound of W, HSE06's gap may be too wide as well as too narrow, and the levels' depths err with it. The edges' error also passes into the formation energies of charged states, and of those with a shallow or localised carrier."]}, "run_times": {"this_property": ["Our DFT code, r²SCAN single point, 6 runs: from 10 s (20 atoms, 36 k-points) to 74 s (80 atoms, 1 k-point, spin-polarised, charged cell) on 4 vCPUs (Intel Xeon), summing to 3.9 min.", "Our DFT code, HSE06 single point with band energies (20 atoms, 24 k-points, bands at 5 k-points): 2.0 min on 16 vCPUs (AMD EPYC).", "Our DFT code, r²SCAN single point with band energies (20 atoms, 64 k-points, bands at 4 k-points): 17 s on 4 vCPUs (AMD EPYC).", "Our DFT code, r²SCAN DFPT Γ-point phonons, permittivity and Born charges with their ground state (20 atoms, 36 k-points, further k-points of its own for the field's response): 57 s on 16 vCPUs (AMD EPYC).", "pydefect, finite-size charge corrections, 18 runs: 2 to 4 s each on 4 vCPUs (AMD EPYC), summing to 44 s.", "Our DFT code, r²SCAN single point with band energies (20 atoms, 64 k-points, bands at 14 k-points): 13 s on 4 vCPUs (AMD EPYC).", "Its runs, timed or not, include those on the perfect crystal, and any on an element, but not those behind its hull of competing phases."]}}